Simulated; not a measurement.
{"formula": "ScFe2GeC", "space_group": "Cmcm", "property": "relaxed structure and formation energy", "method": {"name": "r²SCAN", "program": "dft", "known_error": "On magnetic metals in our tests, it missed measured formation enthalpies by 0.08 eV per atom and volumes by 2% on average. Its competing phases and elements may have used any of our builds. Put on one zero, their energies agreed within 0.13 meV per atom in nine of ten, but about one magnetic run in fifty ended in another state."}, "notes": ["A learned potential took the relaxation's first steps, and DFT finished it. No distortion of lower symmetry was looked for, except any that an order of spins or orbitals brings, so the crystal may be unstable against one.", "The hull is built from a list of measured and predicted phases of these elements, in the same method. Most of those were relaxed by a learned potential and then loosely by DFT, which in a few left the potential's cell as it was.", "In our tests the cohesive energies of 22 transition metals missed by 0.4 eV per atom on average, and a compound carries its elements' errors in proportion.", "The states at the Fermi level are averaged over about 0.1 eV.", "Our list of phases has no other structure of this formula, so none was compared.", "r²SCAN puts the magnetic metals Cr, Fe and Co too low in energy beside many of their compounds, so one that has been made can seem unstable, most of all where that element is among its competing phases. In our tests, the formation energies of CoSb, Co₂P, Zr₂Co, HfCo₂, FeGe, FeSi and Cr₃Si lay about 0.1 to 0.2 eV per atom above measured ones, but those of Pt's alloys with Cr or Fe (CrPt₃, FePt, FePt₃ and Fe₃Pt) lay about as far below.", "r²SCAN can give a metal moments that are too large, or that the real one lacks, and can choose the wrong order."], "structure": {"cell": {"a": 3.405, "b": 10.878, "c": 7.05}, "sites": [["Sc", "4c", 0, 0.4693, 0.25], ["Fe", "8f", 0, 0.1603, 0.0504], ["Ge", "4c", 0, 0.7413, 0.25], ["C", "4a", 0, 0, 0]], "relaxed_in": "r²SCAN", "before_relaxation": {"source": "a calculated one from the Alexandria database", "space_group": "Cmcm", "cell": {"a": 3.625, "b": 10.439, "c": 6.802}, "sites": [["Sc", "4c", 0, 0.4579, 0.25], ["Fe", "8f", 0, 0.1621, 0.0603], ["Ge", "4c", 0, 0.7365, 0.25], ["C", "4a", 0, 0, 0]]}}, "values": {"formation_energy_eV_per_atom": -0.312, "energy_above_hull_meV_per_atom": 59, "cohesive_energy_eV_per_atom": 5.28, "band_gap_eV": 0.0, "states_at_fermi_level_per_eV_per_atom": 0.32, "unenhanced_sommerfeld_coefficient_mJ_per_K2_per_mol_of_atoms": 0.76, "density_g_per_cm3": 6.14, "volume_Å3_per_atom": 13.06, "magnetic_order": "antiferromagnetic", "kind_of_order_is_decided_in_this_method": true, "net_moment_μB_per_formula_unit": 0.0, "dimensions_of_bonding": 3, "is_polar": false, "nearest_neighbours_Å": {"Fe–C": 1.78, "Fe–Ge": 2.37, "Sc–C": 2.47}, "neighbours": {"Sc": "4 C at 2.47 Å, 3 Ge (1 at 2.96 and 2 at 3.01 Å), 8 Fe (4 at 3.03 and 4 at 3.06 Å) and 4 Sc (2 at 3.41 and 2 at 3.59 Å)", "Fe": "1 C at 1.78 Å, 3 Ge (1 at 2.37 and 2 at 2.38 Å), 3 Fe (2 at 2.69 and 1 at 2.81 Å) and 4 Sc (2 at 3.03 and 2 at 3.06 Å)", "Ge": "6 Fe (2 at 2.37 and 4 at 2.38 Å) and 3 Sc (1 at 2.96 and 2 at 3.01 Å)", "C": "2 Fe at 1.78 Å (180° apart) and 4 Sc at 2.47 Å [CFe₂Sc₄ octahedron]"}, "shortest_distances_of_other_pairs_Å": {"Ge–Ge": 3.41}, "lowest_mixture_of_other_formulas": [{"formula": "Sc2Fe2Ge2C", "space_group": "C2/m", "share_of_atoms": 0.651, "formation_energy_eV_per_atom": -0.529, "structure_is_from": "our own calculations"}, {"formula": "Fe15Ge", "space_group": "Cmmm", "share_of_atoms": 0.223, "formation_energy_eV_per_atom": -0.034, "structure_is_by_analogy": true}, {"formula": "C", "share_of_atoms": 0.088}, {"formula": "Sc3FeC4", "space_group": "Immm", "share_of_atoms": 0.037, "formation_energy_eV_per_atom": -0.499, "structure_is_from": "the Materials Project"}], "energy_above_that_mixture_meV_per_atom": 59}, "notes_on_the_results": {"notes": ["Through its 4 C, Sc shares edges with 4 Sc, and corners with 4 Sc (Sc–C–Sc 180°). That count leaves out Fe and Ge.", "The formation energy is relative to hcp Sc (ferromagnetic in r²SCAN, unlike the real metal; the moments lower that metal by about 40 meV per Sc atom), ferromagnetic bcc Fe, diamond Ge and graphite."]}, "run_times": {"relaxation_and_ground_state": ["The learned potential PET-OMat, first guess at the structure, which DFT may not use (10 atoms): 9 s on 4 vCPUs (Intel Xeon).", "r²SCAN single point, 12 runs (10 atoms): from 12 s (80 k-points, spin-polarised) to 32 s (400 k-points, spin-polarised, light settings) on 4 vCPUs (AMD EPYC), summing to 4.7 min.", "r²SCAN single point, 20 runs (spin-polarised): from 9 s (10 atoms, 324 k-points, light settings) to 32 s (20 atoms, 200 k-points, light settings) on 16 vCPUs (AMD EPYC), summing to 5.9 min.", "r²SCAN relaxation, 5 runs (spin-polarised): from 16 s (10 atoms, 288 k-points, 6 steps) to 31 s (10 atoms, 288 k-points, 8 steps) on 16 vCPUs (AMD EPYC), summing to 1.9 min.", "r²SCAN single point with band energies (20 atoms, 330 k-points, bands at 170 k-points, spin-polarised): 45 s on 16 vCPUs (AMD EPYC).", "Together these used 2.6 vCPU-hours."]}}